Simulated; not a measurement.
{"formula": "MnFeSi", "space_group": "P-62m", "property": "Bader charges", "method": {"name": "r²SCAN, with Bader's analysis of the density", "program": "our DFT code", "known_error": "In our tests on over 100 crystals, our DFT code's and VASP's mean charges of an element differed by 0.01 e in the median, and by about 0.3 e at most, in perchlorates, where our DFT code's match a calculation with all the electrons."}, "notes": ["Sites are numbered by element in the order of the structure's list, and are given only where an element's atoms differ by 0.05 e or more.", "A Bader charge is not an oxidation state: in a salt it's usually smaller, and in an alloy it also counts how the atoms share the space.", "Our own script averages the atoms' charges, and gives any maximum of the density on a bond between two like atoms of a non-metal or metalloid to those atoms.", "Electrons between the atoms, as in an electride, count as an atom's unless the density has a maximum there.", "The remaining notes are on the crystal's structure and ground state.", "r²SCAN puts the magnetic metals Cr, Fe and Co too low in energy beside many of their compounds, so one that has been made can seem unstable, most of all where that element is among its competing phases.", "r²SCAN can give a metal moments that are too large, or that the real one lacks, and can choose the wrong order.", "r²SCAN's large moments on Mn made several metals' volumes over 5% too large in our tests."], "caution": "The crystal's structure or ground state is in some doubt; see the notes after the results.", "structure": {"cell": {"a": 6.389, "c": 3.075}, "sites": [["Mn", "3f", 0.3907, 0, 0], ["Fe", "3g", 0.7318, 0, 0.5], ["Si", "1a", 0, 0, 0], ["Si", "2d", "1/3", "2/3", 0.5]], "relaxed_in": "r²SCAN", "starting_structure": "a calculated one from the Open Quantum Materials Database"}, "values": {"mean_charges_e": {"Mn": 0.55, "Fe": -0.13, "Si": -0.42}, "charges_of_unlike_sites_e": {"Si1": -0.27, "Si2": -0.49}, "mean_basin_volumes_Å3": {"Mn": 10.7, "Fe": 11.8, "Si": 13.7}}, "ground_state": {"method": "r²SCAN", "program": "our DFT code", "energy_above_hull_meV_per_atom": 12, "magnetic_order": "ferromagnetic"}, "notes_on_the_results": {"notes": ["The remaining notes are on the crystal's structure and ground state.", "The crystal lies 12 meV per atom above another structure of this formula, one built by analogy with a form of MnNiSi, in space group Pnma."]}, "run_times": {"this_property": ["Our DFT code, r²SCAN single point with Bader charges (9 atoms, 1,024 k-points, spin-polarised): 2.3 min on 4 vCPUs (AMD EPYC)."]}}